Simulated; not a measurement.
{"formula": "LiTiO(AsO4)", "space_group": "Pnma", "property": "phonon spectrum", "method": {"name": "harmonic phonons by finite displacements in r²SCAN", "program": "The DFT code for the forces and phonopy 4.13 for the interpolation, with our own scripts for the force constants and sums", "known_error": "In our tests of r²SCAN on insulators without moments, the highest optical frequency at Γ, without any longitudinal shift, was typically 1.3% from the measured one (91 crystals) and the entropy at 298 K 1.2% (62), with nine in ten within about 6 and 4%, but one soft polar mode was 30% too low."}, "notes": ["The force constants are from frozen waves at 8 distinct wavevectors, on a superlattice that is at least 13 Å across.", "The LO–TO splitting is from Born charges and ε∞ found by perturbation theory with r²SCAN.", "The optical frequencies at Γ are without the shift of the longitudinal modes.", "The sums over the modes are given whether or not the crystal survives to each temperature, and leave out anharmonicity and thermal expansion.", "An instability between the calculated wavevectors could be missed, as could a weak one to a uniform strain.", "The Debye temperature is that of a Debye spectrum with the same mean frequency, and can lie far from the usual one, which rests on the sound waves.", "The dispersion's lines are in the reciprocal axes of the conventional cell, and run from Γ up to the wave that doubles the primitive cell. A point with * is interpolated, which is least sure for the lowest branches, and can make a real mode imaginary. At ζ = 0 the longitudinal modes have their shift for that direction. Only the lowest and the highest modes are listed, and … stands for the rest.", "Wavevectors q are in the reciprocal axes of the conventional cell.", "The remaining notes are on the crystal's structure and ground state.", "In a wide-gap oxide of Ti, V, Nb, Ta, Mo or W, the gap in r²SCAN is typically 0 to 15% below the measured edge of absorption, by our tests."], "structure": {"cell": {"a": 7.506, "b": 6.589, "c": 7.46}, "sites": [["Li", "4a", 0, 0, 0], ["Ti", "4c", 0.1641, 0.25, 0.2756], ["As", "4c", 0.3734, 0.25, 0.8694], ["O", "4c", 0.0627, 0.25, 0.5099], ["O", "4c", 0.1888, 0.25, 0.9993], ["O", "4c", 0.3845, 0.25, 0.3348], ["O", "8d", 0.126, 0.5459, 0.2352]], "relaxed_in": "r²SCAN", "starting_structure": "a calculated one from the Materials Project"}, "values": {"has_imaginary_modes": false, "highest_frequency_cm-1": 997, "optical_frequencies_at_gamma_cm-1": [63, 67, 118, 120, 121, 121, 124, 128, 146, 146, 149, 158, 165, 166, 172, 183, 184, 189, 212, 214, 215, 226, 226, 227, 230, 234, 239, 240, 244, 245, 245, 254, 260, 268, 270, 277, 281, 291, 292, 301, 308, 312, 318, 323, 332, 335, 362, 367, 369, 379, 384, 389, 393, 393, 394, 396, 397, 405, 405, 424, 449, 459, 467, 469, 472, 478, 479, 482, 485, 489, 505, 508, 538, 722, 726, 794, 800, 801, 813, 831, 831, 831, 831, 835, 836, 840, 897, 914, 914, 925, 942, 963, 973], "highest_longitudinal_frequency_at_gamma_cm-1": 997, "frequencies_at_zone_boundary_cm-1": {"q = (0, 0, 1/2)": [61, 61, 85, 85, 86, 86, 110, 110, 119, 119, 134, 134, 141, 141, 149, 149, 171, 171, 176, 176, 184, 184, 217, 217, 225, 225, 241, 241, 241, 241, 248, 248, 249, 249, 257, 257, 262, 262, 294, 294, 298, 298, 305, 305, 310, 310, 336, 336, 345, 345, 370, 370, 375, 375, 391, 391, 397, 397, 399, 399, 424, 424, 425, 425, 450, 450, 472, 472, 485, 485, 493, 493, 517, 517, 548, 548, 724, 724, 805, 805, 817, 817, 831, 831, 832, 832, 834, 834, 887, 887, 916, 916, 935, 935, 984, 984], "q = (1/2, 0, 0)": [63, 63, 86, 86, 96, 96, 113, 113, 117, 117, 129, 129, 142, 142, 151, 151, 179, 179, 181, 181, 196, 196, 205, 205, 209, 209, 237, 237, 239, 239, 248, 248, 249, 249, 260, 260, 276, 276, 295, 295, 296, 296, 307, 307, 307, 307, 350, 350, 357, 357, 367, 367, 375, 375, 388, 388, 395, 395, 399, 399, 410, 410, 446, 446, 453, 453, 457, 457, 480, 480, 481, 481, 503, 503, 530, 530, 782, 782, 796, 796, 814, 814, 830, 830, 834, 834, 834, 834, 895, 895, 918, 918, 960, 960, 968, 968], "q = (1/2, 0, 1/2)": [76, 76, 81, 81, 93, 93, 102, 102, 115, 115, 130, 130, 142, 142, 160, 160, 175, 175, 192, 192, 192, 192, 200, 200, 201, 201, 239, 239, 243, 243, 244, 244, 258, 258, 267, 267, 284, 284, 285, 285, 295, 295, 307, 307, 316, 316, 329, 329, 350, 350, 355, 355, 380, 380, 386, 386, 394, 394, 400, 400, 411, 411, 424, 424, 448, 448, 466, 466, 493, 493, 494, 494, 518, 518, 534, 534, 780, 780, 798, 798, 819, 819, 829, 829, 831, 831, 833, 833, 880, 880, 912, 912, 947, 947, 981, 981], "q = (0, 1/2, 1/2)": [78, 78, 88, 88, 118, 118, 120, 120, 132, 132, 134, 134, 162, 162, 165, 165, 178, 178, 194, 194, 197, 197, 204, 204, 219, 219, 227, 227, 242, 242, 250, 250, 254, 254, 267, 267, 277, 277, 291, 291, 296, 296, 319, 319, 328, 328, 329, 329, 344, 344, 345, 345, 369, 369, 376, 376, 380, 380, 409, 409, 414, 414, 434, 434, 454, 454, 474, 474, 487, 487, 506, 506, 524, 524, 544, 544, 724, 724, 799, 799, 809, 809, 829, 829, 832, 832, 834, 834, 907, 907, 925, 925, 955, 955, 974, 974], "q = (0, 1/2, 0)": [82, 82, 96, 96, 103, 103, 133, 133, 143, 143, 146, 146, 157, 157, 163, 163, 181, 181, 182, 182, 198, 198, 204, 204, 214, 214, 228, 228, 234, 234, 247, 247, 261, 261, 267, 267, 281, 281, 285, 285, 296, 296, 318, 318, 318, 318, 341, 341, 342, 342, 356, 356, 369, 369, 377, 377, 392, 392, 404, 404, 429, 429, 440, 440, 465, 465, 476, 476, 477, 477, 485, 485, 522, 522, 536, 536, 724, 724, 798, 798, 807, 807, 827, 827, 835, 835, 838, 838, 911, 911, 924, 924, 956, 956, 972, 972], "q = (1/2, 1/2, 1/2)": [90, 90, 90, 90, 130, 130, 130, 130, 146, 146, 146, 146, 151, 151, 151, 151, 178, 178, 178, 178, 197, 197, 197, 197, 216, 216, 216, 216, 246, 246, 246, 246, 270, 270, 270, 270, 286, 286, 286, 286, 309, 309, 309, 309, 329, 329, 329, 329, 346, 346, 346, 346, 363, 363, 363, 363, 394, 394, 394, 394, 420, 420, 420, 420, 463, 463, 463, 463, 495, 495, 495, 495, 536, 536, 536, 536, 790, 790, 790, 790, 810, 810, 810, 810, 832, 832, 832, 832, 914, 914, 914, 914, 969, 969, 969, 969], "q = (1/2, 1/2, 0)": [101, 101, 101, 101, 126, 126, 126, 126, 137, 137, 137, 137, 160, 160, 160, 160, 177, 177, 177, 177, 199, 199, 199, 199, 219, 219, 219, 219, 244, 244, 244, 244, 265, 265, 265, 265, 282, 282, 282, 282, 313, 313, 313, 313, 326, 326, 326, 326, 344, 344, 344, 344, 371, 371, 371, 371, 404, 404, 404, 404, 437, 437, 437, 437, 464, 464, 464, 464, 471, 471, 471, 471, 530, 530, 530, 530, 791, 791, 791, 791, 810, 810, 810, 810, 836, 836, 836, 836, 915, 915, 915, 915, 969, 969, 969, 969]}, "dispersion_cm-1": {"(ζ, 0, 0)": {"ζ = 0": [0, 0, 0, 63, 67, 118, 120, 121, 121, 124, 128, 145, 146, 149, 158, 165, 166, "…", 925, 934, 963, 970, 973], "ζ = 1/4*": [36, 47, 62, 67, 78, 111, 115, 118, 119, 123, 127, 137, 139, 147, 160, "…", 921, 944, 965, 969, 972], "ζ = 1/2": [63, 63, 86, 86, 96, 96, 113, 113, 117, 117, 129, 129, 142, 142, 151, 151, 179, 179, 181, 181, 196, 196, 205, 205, 209, 209, 237, 237, 239, 239, "…", 834, 834, 895, 895, 918, 918, 960, 960, 968, 968]}, "(0, ζ, 0)": {"ζ = 0": [0, 0, 0, 63, 67, 118, 120, 121, 121, 128, 134, 145, 146, 149, 158, 165, 166, "…", 925, 942, 963, 965, 973], "ζ = 1/4*": [42, 50, 85, 87, 95, 112, 122, 129, 131, 142, 146, 146, 150, 157, 159, "…", 927, 946, 963, 967, 974], "ζ = 1/2": [82, 82, 96, 96, 103, 103, 133, 133, 143, 143, 146, 146, 157, 157, 163, 163, 181, 181, 182, 182, 198, 198, 204, 204, 215, 215, 228, 228, 234, 234, "…", 838, 838, 911, 911, 924, 924, 956, 956, 972, 972]}, "(0, 0, ζ)": {"ζ = 0": [0, 0, 0, 63, 67, 118, 120, 121, 121, 124, 129, 145, 146, 149, 158, 165, 168, "…", 920, 925, 942, 973, 997], "ζ = 1/4*": [44, 47, 61, 68, 68, 111, 114, 115, 122, 126, 129, 130, 143, 148, 150, "…", 919, 929, 940, 976, 993], "ζ = 1/2": [61, 61, 85, 85, 86, 86, 110, 110, 119, 119, 134, 134, 141, 141, 149, 149, 171, 171, 176, 176, 184, 184, 217, 217, 225, 225, 241, 241, 241, 241, "…", 834, 834, 887, 887, 916, 916, 935, 935, 984, 984]}}, "density_of_states": {"bin_width_cm-1": 50, "percent_of_modes": [0, 4, 9, 10, 10, 10, 9, 9, 6, 8, 5, 0, 0, 0, 1, 3, 9, 1, 4, 3]}, "mean_frequency_cm-1": 410, "mean_frequency_by_element_cm-1": {"Li": 301, "Ti": 337, "As": 338, "O": 460}, "debye_temperature_of_the_mean_frequency_K": 786, "widest_gap_cm-1": 166, "branch_groups": [{"branches": 76, "range_cm-1": [0, 556], "kinetic_energy_percent": {"O": 57, "Li": 16, "Ti": 14, "As": 13}}, {"branches": 12, "range_cm-1": [722, 840], "kinetic_energy_percent": {"O": 82, "As": 12}}, {"branches": 8, "range_cm-1": [880, 997], "kinetic_energy_percent": {"O": 90}}], "zero_point_energy_meV_per_atom": 76.2, "vibrational_free_energy_meV_per_atom": {"50 K": 76, "100 K": 75, "200 K": 67, "298 K": 52, "600 K": -27, "1000 K": -186}, "vibrational_entropy_J_per_K_mol_atoms": {"50 K": 0.9, "100 K": 3.9, "200 K": 11.2, "298 K": 17.6, "600 K": 32.0, "1000 K": 43.9}, "isochoric_heat_capacity_J_per_K_mol_atoms": {"50 K": 2.2, "100 K": 7.1, "200 K": 14.1, "298 K": 18.0, "600 K": 22.5, "1000 K": 24.0}, "isochoric_specific_heat_at_298_K_J_per_g_K": 0.685, "mean_on_site_force_constant_N_per_m": {"Li": 44, "Ti": 434, "As": 795, "O": 272}, "rms_displacement_along_one_axis_at_298_K_Å": {"Li": 0.157, "Ti": 0.069, "As": 0.066, "O": 0.096}, "rms_displacement_along_one_axis_at_0_K_Å": {"Li": 0.101, "Ti": 0.039, "As": 0.034, "O": 0.06}, "rms_displacement_by_axis_at_298_K_Å": {"Li": {"a": 0.179, "b": 0.159, "c": 0.128}, "Ti": {"a": 0.069, "b": 0.066, "c": 0.07}, "As": {"a": 0.071, "b": 0.063, "c": 0.063}, "O": {"a": 0.098, "b": 0.1, "c": 0.088}}}, "ground_state": {"method": "r²SCAN", "program": "dft", "energy_above_hull_meV_per_atom": 0, "magnetic_order": "none"}, "notes_on_the_results": {"notes": ["The zone's boundary is listed only where a wave doubles the cell. The softest mode there has 81% of its kinetic energy on O and 13% on As. O moves furthest."]}, "run_times": {"this_property": ["r²SCAN single point (32 atoms, 32 k-points): 22 s on 4 vCPUs (AMD EPYC).", "r²SCAN single point, 126 runs: from 9 s (32 atoms, 32 k-points) to 40 s (64 atoms, 16 k-points) on 16 vCPUs, summing to 38 min.", "r²SCAN DFPT permittivity and Born charges with their ground state (32 atoms, 36 k-points, further k-points of its own for the field's response): 24 s on 16 vCPUs (AMD EPYC).", "phonopy, phonon spectrum and thermal properties from given force constants (32 atoms): 8 s on 4 vCPUs (AMD EPYC).", "phonopy, phonon density of states from given force constants (32 atoms): 4 s on 4 vCPUs (AMD EPYC).", "phonopy, phonon dispersion from given force constants (32 atoms): 3 s on 4 vCPUs (AMD EPYC).", "Together these used 10 vCPU-hours."]}}